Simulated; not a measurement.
{"formula": "Zn3In2Se6", "space_group": "R3", "property": "point defect", "of": {"defect": "Li on Zn's site"}, "method": {"name": "DD-RSH-CAM supercell at one k-point, with the atoms held where r²SCAN+rVV10 left them after a search in PBEsol, and corrected for its size", "program": "VASP 6.6.1, with our DFT code for the band gap and the permittivities, and pydefect 0.10.1 for the correction", "known_error": "Four deep acceptors' levels were 0.4 to 1.2 eV deeper than measured."}, "notes": ["Charges from +1 to −1 were calculated, in a supercell of 55 atoms whose images lie 10.4 Å apart. There, at one mean-value k-point, away from Γ, VASP relaxed ten defect structures with PBEsol, and then, with r²SCAN+rVV10, the best at each charge that the defect held. A relaxation stops, often at its first step in the second functional, once it is predicted to gain under 4 meV more in the first or 8 meV in the second, and that gain is counted. One that runs out of steps may have up to 50 meV left. The size correction (after Kumagai and Oba) uses a static permittivity of 9.7 to 11.1 by axis.", "Only the nearest neighbours are listed, so longer bonds may be left out.", "The remaining notes are on the crystal's structure and ground state.", "The gap in r²SCAN+rVV10 is typically 20 to 30% too narrow, by our tests."], "structure": {"cell": {"a": 6.956, "c": 19.848}, "sites": [["Zn", "9b", 0.0016, 0.3139, 0], ["In", "3a", 0, 0, 0.1632], ["In", "3a", 0, 0, 0.4964], ["Se", "3a", 0, 0, 0.2957], ["Se", "3a", 0, 0, 0.6279], ["Se", "3a", 0, 0, 0.9503], ["Se", "9b", 0.0363, 0.3699, 0.456]], "relaxed_in": "r²SCAN+rVV10", "starting_structure": "a calculated one, made by putting other elements into a structure from the Materials Project or the Crystallography Open Database and relaxing it with the learned potential PET-OMat"}, "values": {"host_band_gap_eV": 2.31, "stable_charges": [0, -1], "further_charges_may_be_stable": true, "transition_levels": [{"charges": "0/-1", "above_valence_band_eV": 0.63, "below_conduction_band_eV": 1.68}]}, "ground_state": {"method": "r²SCAN+rVV10", "program": "our DFT code", "energy_above_hull_meV_per_atom": 19, "magnetic_order": "none"}, "notes_on_the_results": {"notes": ["VASP then ran DD-RSH-CAM on three of the defect's structures and on the perfect cell, with the atoms held. Those are the states that were stable in r²SCAN or might become so, and the hybrid hasn't tested any other charge. The valence-band top is the perfect cell's highest level, moved by r²SCAN's step from its k-point to the true top, and the gap of 2.3 eV is DD-RSH-CAM's by our DFT code. DD-RSH-CAM's share of exact exchange falls from 100% at short range to 15% at long range, which is the inverse of the crystal's electronic permittivity, and is half way between at 0.4 Å.", "As the Fermi level rises through the gap, the defect's charge goes from 0 to −1. (0/−1) lies 0.63 eV above the valence-band top and 1.68 eV below the conduction-band bottom. No positive state was found to be stable in the gap (but no starting structure put a second hole into the first one's distortion).", "Counting from the valence-band top, the study from r²SCAN+rVV10's energies, in HSE06's gap of 1.9 eV, has (0/−1) at 0.65 eV. That puts (0/−1) 1.23 eV below HSE06's conduction-band bottom. That study's energy at a charge of 0 isn't plain r²SCAN's, whose self-interaction tends to spread a carrier. The trapped hole's energy is taken from its orbital, as calculated in the same structure without that carrier.", "At a charge of −1, it has 4 Se at 2.45 to 2.55 Å, where Zn had 4 Se at 2.39 to 2.52 Å. At a charge of 0, with one unpaired electron and 71% of the atoms' spin on one Se, it has 4 Se at 2.46 to 2.51 Å, where Zn had 4 Se at 2.39 to 2.52 Å, and lies 0.3 Å off the site.", "With self-interaction taken out, the study in r²SCAN traps a hole 0.65 eV from the valence-band top, at a charge of 0. Methods can differ by half an eV or more on such a carrier, even on one structure."]}, "run_times": {"this_property": ["Our DFT code, r²SCAN DFPT permittivity and Born charges with their ground state (11 atoms, 98 k-points, further k-points of its own for the field's response): 61 s on 16 vCPUs (AMD EPYC).", "Our DFT code, RPA@r²SCAN dielectric matrix at one q-point with its ground state (11 atoms, 4 k-points, 1,157 empty bands, 150 eV screening cutoff): 19 s on 16 vCPUs (Intel Xeon).", "Our DFT code, DD-RSH-CAM single point (11 atoms, 4×4×4 k-mesh): 3.2 min on 16 vCPUs (Intel Xeon).", "Our DFT code, r²SCAN single point, 2 runs (11 atoms): 11 s (50 k-points) and 24 s (162 k-points) on 4 vCPUs (AMD EPYC).", "Our DFT code, r²SCAN single point with band energies, 4 runs (11 atoms): from 11 s (50 k-points, bands at 3 k-points) to 28 s (81 k-points, bands at 4 k-points) on 4 vCPUs, summing to 77 s.", "Our DFT code, HSE06 single point (11 atoms, 4×4×4 k-mesh): 53 s on 16 vCPUs (AMD EPYC).", "Our DFT code, r²SCAN DFPT Γ-point phonons, permittivity and Born charges with their ground state (11 atoms, 98 k-points, further k-points of its own for the field's response): 72 s on 16 vCPUs (AMD EPYC).", "pydefect, finite-size charge corrections, 15 runs: 2 to 5 s each on 4 vCPUs, summing to 49 s.", "Its runs, timed or not, include those on the perfect crystal, and the semilocal search for the defect's structures."]}}